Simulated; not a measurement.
{"formula": "Sc3ZrTi", "space_group": "Amm2", "property": "relaxed structure and formation energy", "method": {"name": "r²SCAN", "program": "dft", "known_error": "On alloys and other crystals with few anions or none in our tests, it missed measured formation enthalpies by 0.05 eV per atom and volumes by 1.5% on average. Its competing phases and elements may have used any of our builds. Put on one zero, their energies agreed within 0.13 meV per atom in nine of ten, but about one magnetic run in fifty ended in another state."}, "notes": ["A learned potential took the relaxation's first steps, and DFT finished it. No distortion of lower symmetry was looked for, except any that an order of spins or orbitals brings, so the crystal may be unstable against one.", "The hull is built from a list of measured and predicted phases of these elements, in the same method. Most of those were relaxed by a learned potential and then loosely by DFT, which in a few left the potential's cell as it was.", "In our tests the cohesive energies of 22 transition metals missed by 0.4 eV per atom on average, and a compound carries its elements' errors in proportion.", "The states at the Fermi level are averaged over about 0.1 eV.", "A label such as Sc1 counts that element's sites, in the structure's order.", "Our list of phases has no other structure of this formula, so none was compared.", "r²SCAN can give a metal moments that are too large, or that the real one lacks, and can choose the wrong order."], "structure": {"cell": {"a": 3.136, "b": 4.963, "c": 14.738}, "sites": [["Sc", "2a", 0, 0, 0], ["Sc", "2a", 0, 0, 0.207], ["Sc", "2b", 0.5, 0, 0.3934], ["Zr", "2b", 0.5, 0, 0.6224], ["Ti", "2a", 0, 0, 0.8009]], "relaxed_in": "r²SCAN", "before_relaxation": {"source": "a calculated one from the Alexandria database", "space_group": "Amm2", "cell": {"a": 3.134, "b": 4.92, "c": 14.633}, "sites": [["Sc", "2a", 0, 0, 0], ["Sc", "2a", 0, 0, 0.2073], ["Sc", "2b", 0.5, 0, 0.3942], ["Zr", "2b", 0.5, 0, 0.6218], ["Ti", "2a", 0, 0, 0.8012]]}}, "values": {"formation_energy_eV_per_atom": 0.073, "energy_above_hull_meV_per_atom": 78, "cohesive_energy_eV_per_atom": 4.42, "band_gap_eV": 0.0, "states_at_fermi_level_per_eV_per_atom": 0.87, "unenhanced_sommerfeld_coefficient_mJ_per_K2_per_mol_of_atoms": 2.05, "density_g_per_cm3": 3.97, "volume_Å3_per_atom": 22.94, "magnetic_order": "ferrimagnetic", "kind_of_order_is_decided_in_this_method": true, "net_moment_μB_per_formula_unit": 0.15, "dimensions_of_bonding": 3, "is_polar": true, "nearest_neighbours_Å": {"Sc–Ti": 2.84, "Sc–Sc": 3.05, "Zr–Ti": 3.06}, "neighbours": {"Sc1": "1 Ti at 2.93 Å, 7 Sc (1 at 3.05, 2 at 3.14 and 4 at 3.33 Å) and 4 Zr at 3.45 Å [cuboctahedron]", "Sc2": "2 Ti at 2.84 Å, 5 Sc (1 at 3.05, 2 at 3.14 and 2 at 3.16 Å) and 4 Zr at 3.19 Å", "Sc3": "8 Sc (2 at 3.14, 2 at 3.16 and 4 at 3.33 Å), 4 Ti at 3.24 Å and 1 Zr at 3.37 Å", "Zr": "2 Ti at 3.06 Å, 2 Zr at 3.14 Å and 9 Sc (4 at 3.19, 1 at 3.37 and 4 at 3.45 Å)", "Ti": "7 Sc (2 at 2.84, 1 at 2.93 and 4 at 3.24 Å), 2 Zr at 3.06 Å and 2 Ti at 3.14 Å"}, "lowest_mixture_of_other_formulas": [{"formula": "Sc", "share_of_atoms": 0.575}, {"formula": "ScZr8", "space_group": "P6/mmm", "share_of_atoms": 0.225, "formation_energy_eV_per_atom": -0.02, "structure_is_by_analogy": true}, {"formula": "Ti", "share_of_atoms": 0.2}], "energy_above_that_mixture_meV_per_atom": 78}, "notes_on_the_results": {"notes": ["The formation energy is relative to hcp Sc (ferromagnetic in r²SCAN, unlike the real metal; the moments lower that metal by about 40 meV per Sc atom), ω-Zr (lower in r²SCAN than its usual form) and ω-Ti (lower in r²SCAN than its usual form)."]}, "run_times": {"relaxation_and_ground_state": ["The learned potential PET-MAD, first guess at the structure, which DFT may not use (5 atoms): 11 s on 4 vCPUs (Intel Xeon).", "r²SCAN single point, 10 runs: from 13 s (5 atoms, 384 k-points, light settings) to 2.0 min (10 atoms, 192 k-points, spin-polarised, light settings) on 4 vCPUs, summing to 9.8 min.", "r²SCAN single point, 2 runs (10 atoms, spin-polarised): 27 s (192 k-points, light settings) and 1.7 min (384 k-points) on 16 vCPUs.", "r²SCAN relaxation, 2 runs (spin-polarised, 5 steps): 17 s (5 atoms, 336 k-points) and 45 s (10 atoms, 384 k-points) on 16 vCPUs (AMD EPYC).", "r²SCAN single point, 3 runs (10 atoms, 192 k-points, spin-polarised, light settings): 63 to 66 s each on 16 vCPUs (AMD EPYC), summing to 3.2 min.", "r²SCAN single point with band energies (5 atoms, 768 k-points, bands at 334 k-points, spin-polarised): 24 s on 16 vCPUs (AMD EPYC).", "Together these used 2.5 vCPU-hours."]}}